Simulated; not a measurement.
{"formula": "Hf3C2P", "space_group": "P6_3/mmc", "property": "plasma frequency and Fermi velocity", "method": {"name": "r²SCAN", "program": "The DFT code and BoltzTraP2 26.3.1", "known_error": "In our tests on 28 metals, its plasma frequencies missed the measured ones by 13% in the median and were mostly too high, most of all in the magnets Fe and FeSn, at 1.7 and 2.6 times the measured."}, "notes": ["BoltzTraP2 interpolated the bands from 300 irreducible k-points. The sums over the Fermi surface are at 300 K, without spin–orbit coupling. The plasma frequency is Drude's, unscreened. All electrons are taken to have one mean free path λ, which isn't calculated. Correlations that make electrons heavier are left out."], "structure": {"cell": {"a": 3.378, "c": 17.291}, "sites": [["Hf", "2a", 0, 0, 0], ["Hf", "4f", "1/3", "2/3", 0.1477], ["C", "4f", "1/3", "2/3", 0.5786], ["P", "2b", 0, 0, 0.25]], "relaxed_in": "r²SCAN", "starting_structure": "a calculated one from the Open Quantum Materials Database"}, "values": {"plasma_frequency_eV": 4.25, "rms_fermi_velocity_1e5_m_per_s": 6.73, "resistivity_times_mean_free_path_1e-16_ohm_m2": 18.4, "lowest_plasma_frequency_eV": 1.76, "highest_plasma_frequency_eV": 5.05, "resistivity_times_mean_free_path_along_best_axis_1e-16_ohm_m2": 13.0, "resistivity_times_mean_free_path_along_worst_axis_1e-16_ohm_m2": 108}, "ground_state": {"method": "r²SCAN", "program": "dft", "energy_above_hull_meV_per_atom": 1, "magnetic_order": "none"}, "notes_on_the_results": {"notes": ["The plasma frequency is 5.05 eV in the ab plane and 1.76 along c, with a root mean square of 4.25. On their own k-mesh, these sums have 0.22 states per eV and atom at the Fermi level.", "The resistivity times λ is 13.0 × 10⁻¹⁶ Ω m² in the ab plane and 108 along c, with a harmonic mean of 18.4."]}, "run_times": {"this_property": ["r²SCAN single point with band energies (12 atoms, 432 k-points, bands at 48 k-points): 19 s on 4 vCPUs (AMD EPYC).", "r²SCAN single point with band energies, 4 runs (12 atoms, 432 k-points): from 12 s (bands at 120 k-points) to 24 s (bands at 320 k-points) on 16 vCPUs (AMD EPYC), summing to 70 s.", "BoltzTraP2, band interpolation and Boltzmann transport, 3 runs (12 atoms, 7 bands): from 5 s (48 irreducible k-points) to 5 s (300 irreducible k-points) on 4 vCPUs (Intel Xeon), summing to 15 s.", "Together these used 21 vCPU-minutes."]}}